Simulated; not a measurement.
{"formula": "Ba3SrCa2W2O12", "space_group": "P1", "property": "lattice thermal conductivity", "of": {"temperature_K": 600}, "method": {"name": "the phonons' Boltzmann equation with three-phonon, four-phonon and isotope scattering, and wave-like tunnelling between branches, on forces from r²SCAN", "program": "The DFT code, phono3py 4.13 and FourPhonon 1.3, with our own scripts for the force constants", "known_error": "In our tests near 300 K, some in PBEsol, crystals that were too anharmonic for this method or had imaginary modes came out at 0.3 to 4 times the measured value."}, "notes": ["Ba and Sr are ordered here on sites with like surroundings, over which a real sample may mix them at random. The conductivity is the ordered model's. Scattering by disorder is left out, so the disordered alloy's may be several times lower, above all where it mixes unlike masses.", "An element's sites are numbered in the order in which the structure lists them.", "Wavevectors q are in the reciprocal axes of the conventional cell.", "The values leave out spin–orbit coupling.", "The remaining notes are on the crystal's structure and ground state.", "In a wide-gap oxide of Ti, V, Nb, Ta, Mo or W, the gap in r²SCAN is typically 0 to 15% below the measured edge of absorption, by our tests."], "caution": "Some of these results are doubtful; see the notes after them.", "structure": {"cell": {"a": 5.899, "b": 5.933, "c": 10.186, "alpha": 73.31, "beta": 73.38, "gamma": 60.28}, "sites": [["Ba", "1a", 0, 0, 0], ["Ba", "1a", 0.2483, 0.2528, 0.2497], ["Ba", "1a", 0.5037, 0.498, 0.4997], ["Sr", "1a", 0.7371, 0.7574, 0.7556], ["Ca", "1a", 0.3742, 0.3765, 0.8724], ["Ca", "1a", 0.8753, 0.8751, 0.3777], ["W", "1a", 0.1252, 0.1252, 0.6278], ["W", "1a", 0.6261, 0.6258, 0.123], ["O", "1a", -0.0036, 0.455, 0.501], ["O", "1a", 0.0731, 0.9653, 0.5067], ["O", "1a", 0.1542, 0.3104, 0.745], ["O", "1a", 0.2762, 0.7945, 0.7516], ["O", "1a", 0.2724, 0.7233, 0.2272], ["O", "1a", 0.4852, 0.0343, 0.5312], ["O", "1a", 0.5022, 0.956, -0.0042], ["O", "1a", 0.5616, 0.4726, 1.0036], ["O", "1a", 0.6925, 0.7811, 0.2413], ["O", "1a", 0.7498, 0.2914, 0.2473], ["O", "1a", 0.7749, 0.1886, 0.7291], ["O", "1a", 0.9816, 0.5292, 0.0221]], "relaxed_in": "r²SCAN", "starting_structure": "a calculated one from the Materials Project"}, "values": {"conductivity_W_per_m_K": null}, "ground_state": {"method": "r²SCAN", "program": "dft", "energy_above_hull_meV_per_atom": 8, "magnetic_order": "none"}, "notes_on_the_results": {"notes": ["The conductivity isn't settled, since at 600 K the calculated widths of its phonons are on average 14.0% of their frequencies, and we trust this perturbation theory only up to 8%. Without four-phonon scattering, whose calculated rates are unsure once they are so high, the mean width would be 8.7%. The fitted force constants give no imaginary phonon.", "The solution itself came to 0.87 W/(m K), as a mean over directions. That and the figures below may be far off, and count as no values. In our tests, crystals that were too anharmonic mostly came out at 0.4 to 0.9 times their measured conductivities, but CuI at 4 times. The force constants were fitted to the forces in 296 randomly displaced supercells, with Born charges found by perturbation theory with r²SCAN.", "By direction, the solution came to 0.87 W/(m K) along a, 0.88 along b and 0.86 along c.", "The heat capacity is 2.67 MJ/(m³ K). In displacements as large as classical thermal motion's, the cubic forces are 22% of the harmonic ones. The strongest bonds set that figure, which says little of a loosely held atom. Over all the modes, most of which carry little heat, the phonons' widths are on average 14.0% of their frequencies, and would be 8.7% without four-phonon scattering. Four-phonon collisions make 32% of the scattering of those that carry the heat.", "Half of the heat is carried by phonons below 67 cm⁻¹, and nine tenths below 385, in a spectrum that reaches 825 and whose widest gap runs from 456 to 556. Half is carried by free paths of over 0.59 nm, in modes that hold 2.6% of the heat capacity. Half is carried by phonons that are faster than 1.9 km/s, and half by those that live longer than 0.45 ps. These medians follow whichever modes still carry the heat, so more scattering can raise them.", "By frequency, in steps of 50 cm⁻¹ from zero, the shares of the heat are 38, 19, 8, 2, 3, 5, 9, 8 and 5%, with 2% above 450. By branch, counted from the lowest at each wavevector, the first 6 carry 10, 27, 12, 2, 1 and 1%, and the other 54 together 47%.", "These are the 8 modes with the largest shares of the heat on this mesh of 405 wavevectors, each with its number of equivalent wavevectors, its frequency, speed and lifetime, and their joint share: branch 2 at q = (0, 0, 1/5), ×2, 23 cm⁻¹, 3.3 km/s, 6.8 ps, 3.6%; branch 3 at q = (1/9, 0, 1/5), ×2, 51 cm⁻¹, 5.1 km/s, 2.2 ps, 2.5%; branch 2 at q = (0, 1/9, 0), ×2, 22 cm⁻¹, 2.9 km/s, 5.3 ps, 2.1%; branch 2 at q = (1/9, 1/9, 1/5), ×2, 25 cm⁻¹, 2.8 km/s, 5.0 ps, 1.9%; branch 3 at q = (0, 0, 1/5), ×2, 37 cm⁻¹, 5.1 km/s, 1.5 ps, 1.9%; branch 3 at q = (1/9, 1/9, 1/5), ×2, 48 cm⁻¹, 5.1 km/s, 1.3 ps, 1.7%; branch 2 at q = (1/9, 0, 1/5), ×2, 30 cm⁻¹, 3.0 km/s, 4.2 ps, 1.7%; branch 2 at q = (1/9, 1/9, 0), ×2, 25 cm⁻¹, 3.1 km/s, 3.4 ps, 1.6%. The modes nearest Γ also stand for the longer waves that the mesh misses, so their shares, and those of the lowest frequencies, depend on the mesh. The four-phonon rates are sampled at random, so the lifetime and share of a mode that is scattered mostly that way can be far off.", "It would be 18% higher without four-phonon scattering, the same with one isotope of each element, and the same by relaxation times, which treat every collision as resisting the flow. Tunnelling between modes gives 69% of it, or 0.60 W/(m K), which is left out of the shares of the heat above. Our own correction for the longest sound waves, which phono3py's mesh samples poorly, gives 4% of the conductivity. In grains of 100 nm, whose walls scatter every phonon, it is 0.86 W/(m K), or 99% as much. That includes 0.60 W/(m K) of tunnelling, which was calculated again with the walls' scattering added to the modes' widths. Of the heat in those grains, tunnelling aside, half is carried below 73 cm⁻¹ and nine tenths below 387, and the lowest three branches carry 48%. With tunnelling, the conductivity within such a grain is 0.86 W/(m K) along a, 0.87 along b and 0.85 along c. Tunnelling isn't calculated again for the mean values without four-phonon scattering and with one isotope of each element, but is held at 0.60 W/(m K).", "By the fitted force constants, the lowest optical mode at Γ is 56 cm⁻¹, with 80% of its kinetic energy on O (15% on O2 and 15% on O8) and 16% on Sr; and the lowest mode of the waves that double the cell, at q = (1/2, 1/2, 0), is 26 cm⁻¹, with 40% of its kinetic energy on Sr, 39% on O and 19% on Ba (10% on Ba2). Under 40 cm⁻¹ the fit can be off by tens of cm⁻¹, and can hide a weak instability. A mode can be low because its atoms are heavy, so these shares needn't show which atom is held most loosely.", "At 600 K its phonons are strongly damped. Heat then also shifts their frequencies, which is left out, and can change the value by a third or more.", "In its harmonic spectrum, by frozen waves, a mode at Γ or on the zone's boundary is too soft, beside the calculation's noise, to be sure of its frequency or that it's real."]}, "run_times": {"this_property": ["Drawing of randomly displaced supercells: 5 s on 4 vCPUs (AMD EPYC).", "r²SCAN single point, 244 runs: from 6 s (80 atoms, 4 k-points) to 48 s (100 atoms, 6 k-points) on 16 vCPUs, summing to 61 min.", "r²SCAN single point, 56 runs: from 15 s (60 atoms, 2 k-points) to 37 s (60 atoms, 4 k-points) on 4 vCPUs (Intel Xeon), summing to 27 min.", "r²SCAN DFPT permittivity and Born charges with their ground state (20 atoms, 32 k-points, further k-points of its own for the field's response): 19 s on 16 vCPUs (AMD EPYC).", "phono3py and FourPhonon, phonon Boltzmann transport with three-phonon scattering and randomly sampled four-phonon processes, after a fit of force constants to given forces (20 atoms, 405 three-phonon q-points): 91 min on 16 vCPUs (AMD EPYC).", "Together these used 42 vCPU-hours."]}}